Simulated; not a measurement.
{"formula": "La2Zn3Al5", "space_group": "P-4m2", "property": "electric field gradients and quadrupole couplings", "method": {"name": "r²SCAN", "program": "dft", "known_error": "In our tests on 74 crystals, 83 quadrupole couplings of various elements lay typically 10% from the measured ones, and within 25% four times in five, though small ones can be far off."}, "notes": ["The gradients are for atoms at rest. Vzz is the tensor's principal value of largest size. A coupling is the size of eQVzz/h, for the isotope's tabulated quadrupole moment Q (Stone, IAEA, INDC(NDS)-0833, 2021). A site's number counts its element's sites in the structure's order."], "caution": "Some of these results are doubtful; see the notes after them.", "structure": {"cell": {"a": 4.332, "c": 10.756}, "sites": [["La", "2g", 0, 0.5, 0.2484], ["Zn", "1a", 0, 0, 0], ["Zn", "2g", 0, 0.5, 0.8747], ["Al", "1b", 0.5, 0.5, 0], ["Al", "1c", 0.5, 0.5, 0.5], ["Al", "1d", 0, 0, 0.5], ["Al", "2g", 0, 0.5, 0.6441]], "relaxed_in": "r²SCAN", "starting_structure": "a calculated one from the Alexandria database"}, "values": {"sites": {"La": {"Vzz_1e21_V_per_m2": 5.09, "asymmetry": 0.22, "isotope": "139La", "quadrupole_coupling_size_MHz": 25.4, "highest_NQR_line_MHz": 5.41}, "Zn1": {"Vzz_1e21_V_per_m2": -2.3, "asymmetry": 0.0, "isotope": "67Zn", "quadrupole_coupling_size_MHz": 6.8, "highest_NQR_line_MHz": 2.04}, "Zn2": {"Vzz_1e21_V_per_m2": 1.09, "asymmetry": 0.55, "isotope": "67Zn", "quadrupole_coupling_size_MHz": 3.22, "highest_NQR_line_MHz": 0.916}, "Al1": {"Vzz_1e21_V_per_m2": -1.53, "asymmetry": 0.0, "Vzz_axis": "along c", "isotope": "27Al", "quadrupole_coupling_size_MHz": 5.44, "highest_NQR_line_MHz": 1.63}, "Al2": {"Vzz_1e21_V_per_m2": -1.88, "asymmetry": 0.0, "Vzz_axis": "along c", "isotope": "27Al", "quadrupole_coupling_size_MHz": 6.67, "highest_NQR_line_MHz": 2.0}, "Al3": {"Vzz_1e21_V_per_m2": -1.94, "asymmetry": 0.0, "Vzz_axis": "along c", "isotope": "27Al", "quadrupole_coupling_size_MHz": 6.87, "highest_NQR_line_MHz": 2.06}, "Al4": {"Vzz_1e21_V_per_m2": -0.08, "asymmetry": 0.48, "Vzz_axis": "at right angles to c", "isotope": "27Al", "quadrupole_coupling_size_MHz": 0.274, "highest_NQR_line_MHz": 0.079}}}, "ground_state": {"method": "r²SCAN", "program": "dft", "energy_above_hull_meV_per_atom": 33, "magnetic_order": "none"}, "notes_on_the_results": {"notes": ["At Al4, a coarser mesh of k-points changes the gradient by 36%.", "By Löwdin's projections, Al1's p orbital along the axis of Vzz holds 1.00 electrons, and the two across it 1.02 each on average; Al2's p orbital along the axis of Vzz holds 0.81 electrons, and the two across it 0.68 each on average; Al3's p orbital along the axis of Vzz holds 0.81 electrons, and the two across it 0.67 each on average. These counts move charge from anions to cations, so they compare only between sites with like neighbours, and to about 0.03 electron. In our tests an imbalance of under 0.2 electron followed the gradient poorly.", "At La, Zn1 and Zn2, a coarser mesh of k-points may change the gradient by up to a quarter, or by 0.04 × 10²¹ V/m² where it is small.", "The remaining notes are on the crystal's structure and ground state.", "Another structure of this formula, one from Alexandria in space group Ibam, lies 31 meV per atom below the crystal."]}, "run_times": {"this_property": ["r²SCAN single point with electric field gradients, 2 runs (10 atoms): 15 s (968 k-points) and 17 s (1,960 k-points) on 16 vCPUs.", "r²SCAN single point (10 atoms, 432 k-points): 20 s on 4 vCPUs (AMD EPYC).", "Together these used 9.9 vCPU-minutes."]}}